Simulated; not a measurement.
{"formula": "Ta4WMn", "space_group": "P4/mmm", "property": "surface energy and work function", "of": {"face": "(0 0 1)", "terminations": ["Ta, with Mn at 1.49 Å beneath it as cut", "Ta, with W at 1.61 Å beneath it as cut"]}, "method": {"name": "r²SCAN on a slab", "program": "dft", "known_error": "In our r²SCAN tests, work functions were 0.2 eV too low on average and up to 0.7 (37 faces of 16 crystals), and five elements' mean surface energies within 21% of measurement; compounds' are untested."}, "notes": ["The slab has no spin, so any moment that Mn would take up at the face is left out.", "The surface stress is rough: in our test on one face of a metal, it went from 0.8 to 1.9 N/m with the mesh and the thickness.", "The cut breaks 39.9 Ta–Ta (2.87 Å), 10.0 Ta–Mn (3.29 Å) and 10.0 Ta–W (3.41 Å) bonds per nm², for the two new faces together.", "The slab's two sides differ, so its energy and stress are their means, and any pair of numbers is in the order of the terminations.", "The slab is bare and stoichiometric. A learned potential (PET-OMat) chose its cut and starting positions, from which r²SCAN relaxed it, with its middle held. A reconstruction may have been missed, and no other thickness was tried.", "The values leave out spin–orbit coupling."], "values": {"mean_surface_energy_J_per_m2": 3.16, "work_function_eV": [4.27, 4.09], "mean_tensile_surface_stress_averaged_over_directions_N_per_m": 3.1, "outer_atoms_move_out_from_slab_middle_A": [{"Ta": -0.11}, {"Ta": -0.08}]}, "structure": {"cell": {"a": 3.166, "c": 9.799}, "sites": [["Ta", "2g", 0, 0, 0.3485], ["Ta", "2h", 0.5, 0.5, 0.1645], ["W", "1a", 0, 0, 0], ["Mn", "1d", 0.5, 0.5, 0.5]], "relaxed_in": "r²SCAN", "starting_structure": "a calculated one from the Alexandria database", "slab": {"atoms": 12, "thickness_A": 19.6, "surface_cell": {"a": 3.17, "b": 3.17, "gamma": 90.0}}}, "ground_state": {"method": "r²SCAN", "program": "dft", "energy_above_hull_meV_per_atom": 29, "magnetic_order": "none"}, "notes_on_the_results": {"notes": ["Another cut of this face gives 3.27 J/m²."]}, "run_times": {"this_property": ["The learned potential PET-OMat, first guess at the structure, which DFT may not use (6 atoms): 7 s on 4 vCPUs (Intel Xeon).", "The learned potential PET-OMat, screening and relaxations of candidate slabs, 3 runs (at most 112 atoms): from 24 s (1 face) to 3.2 min (14 faces) on 16 vCPUs, summing to 4.8 min.", "r²SCAN relaxation in a fixed cell, 6 runs (cell with vacuum): from 13 s (12 atoms, 144 k-points, 4 steps) to 8.1 min (60 atoms, 24 k-points, 7 steps) on 16 vCPUs, summing to 16 min.", "r²SCAN single point, 7 runs: from 32 s (12 atoms, 1,134 k-points) to 3.8 min (60 atoms, 54 k-points, cell with vacuum) on 16 vCPUs (Intel Xeon), summing to 10 min.", "r²SCAN single point, 4 runs: from 18 s to 56 s (both of those: 6 atoms, 2,268 k-points) on 4 vCPUs, summing to 2.5 min.", "Together these used 8.4 vCPU-hours.", "These runs were for 6 cuts of its faces together."]}}